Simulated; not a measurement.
{"formula": "GdPd", "space_group": "Cmcm", "property": "relaxed structure and ground state", "method": {"name": "r²SCANh", "program": "dft", "in_general": "The crystal is relaxed with density functional theory in a plane-wave PAW code, using r²SCANh, a hybrid of r²SCAN with a tenth of exact exchange, with spin. DFT starts from a learned potential's guess (PET-MAD or PET-OMat) where that lies near the starting structure, and from the starting structure too where the guess goes far. A few collinear magnetic orders are tried wherever a moment survives, and the relaxation keeps the starting symmetry unless such an order lowers it. All this is at 0 K, for perfectly ordered crystals, without zero-point energy, spin–orbit coupling, a Hubbard U or long-range dispersion forces. Here r²SCAN relaxes each crystal first and searches its magnetic orders. r²SCANh then relaxes it again on a coarser k-mesh, and its energy is corrected to the usual mesh by the change that r²SCAN shows between the two. That leaves an error of about 2 meV per atom in an insulator, and up to 20 in a metal. Where both functionals give a crystal no moments and a gap of over 0.15 eV, and r²SCAN shows that the coarser mesh displaces its structure, that is corrected in the same way."}, "notes": ["r²SCANh began from r²SCAN's result, and ran on a coarser k-mesh. Its energy is corrected to the usual mesh by the change that r²SCAN shows between the two, which in a metal leaves it uncertain by 5 to 20 meV per atom."], "structure": {"cell": {"a": 3.808, "b": 10.645, "c": 4.525}, "sites": [["Gd", "4c", 0, 0.1377, 0.25], ["Pd", "4c", 0, 0.4151, 0.25]], "relaxed_in": "r²SCANh", "starting_structure": "a measured one from the Crystallography Open Database", "before_relaxation": {"space_group": "Cmcm", "cell": {"a": 3.736, "b": 10.55, "c": 4.548}, "sites": [["Gd", "4c", 0, 0.14, 0.25], ["Pd", "4c", 0, 0.415, 0.25]]}}, "values": {"volume_Å3_per_atom": 22.93, "density_g_per_cm3": 9.55, "formation_energy_eV_per_atom": -0.878, "band_gap_eV": 0.0, "magnetic_order": "ferromagnetic", "net_spin_moment_μB_per_formula_unit": 7.53, "largest_atomic_spin_moment_μB": 7.18}, "measured": ["Measured at an unlisted temperature: a = 3.736 Å, b = 10.550 Å and c = 4.548 Å (Comptes Rendus Hebdomadaires des Seances de l'Academie des Sciences, Serie B 266, 1483, 1968; COD 1522695). The relaxed volume is 2.3% larger. In the measured cell, the relaxed fractional coordinates put every atom within 0.03 Å of its measured place."], "notes_on_the_results": {"notes": ["Relaxed GdPd: space group Cmcm, 4 atoms in the primitive cell, 22.93 Å³ per atom, 9.55 g/cm³", "Neighbours: Gd has 7 Pd (1 at 2.95, 4 at 3.01 and 2 at 3.04 Å) and 8 Gd (2 at 3.70, 4 at 3.80 and 2 at 3.81 Å). Pd has 2 Pd at 2.90 Å and 7 Gd (1 at 2.95, 4 at 3.01 and 2 at 3.04 Å).", "Formation energy: −0.878 eV per atom, from ferromagnetic hcp Gd (space group P6_3/mmc) and fcc Pd (space group Fm-3m, ferromagnetic in the lowest state that our search found in r²SCANh, unlike the real metal).", "Magnetism: ferromagnetic, with a net moment of 7.53 μB per formula unit (μ₀M = 1.913 T). The moments within atomic spheres, whose radii are about 0.4 of each atom's shortest bond and so grow with it, are Gd 7.18, Pd −0.03 μB. r²SCAN searched the magnetic orders from nine collinear starts, and its best with opposed spins was then relaxed in r²SCANh too. In r²SCANh that lies 7.9 meV per Gd above parallel spins, give or take 40 on these k-meshes, which is too little to rank them. In r²SCAN itself, the best order with opposed spins lies 2.1 meV per Gd above parallel spins.", "r²SCAN had relaxed the crystal to 22.85 Å³ per atom.", "Band gap (r²SCANh): none, so it is a metal."]}, "run_times": {"this_calculation": ["r²SCAN single point, 12 runs (spin-polarised): from 6 s (4 atoms, 120 k-points) to 19 s (8 atoms, 192 k-points, light settings) on 4 vCPUs (AMD EPYC), summing to 2.5 min.", "r²SCAN single point, 4 runs (spin-polarised): from 8 s (8 atoms, 192 k-points, light settings) to 26 s (8 atoms, 1,280 k-points) on 16 vCPUs (AMD EPYC), summing to 61 s.", "r²SCAN relaxation, 4 runs (spin-polarised): from 7 s (4 atoms, 420 k-points, 5 steps) to 66 s (8 atoms, 1,280 k-points, 4 steps) on 16 vCPUs (AMD EPYC), summing to 2.3 min.", "r²SCANh single point, 4 runs (spin-polarised): from 88 s (4 atoms, 288 k-points) to 7.1 min (8 atoms, 144 k-points) on 16 vCPUs (AMD EPYC), summing to 15 min.", "PBEsol+U single point, 4 runs (spin-polarised): from 3 s (4 atoms, 36 k-points) to 5 s (8 atoms, 12 k-points) on 4 vCPUs (AMD EPYC), summing to 16 s.", "PBEsol+U search for the lowest filling of the orbitals, 2 runs (spin-polarised, light settings): 3 s (4 atoms, 36 k-points) and 12 s (8 atoms, 12 k-points) on 4 vCPUs (AMD EPYC).", "r²SCANh relaxation, 2 runs (spin-polarised): 7.7 min (4 atoms, 288 k-points, 5 steps) and 17 min (8 atoms, 144 k-points, 4 steps) on 16 vCPUs (AMD EPYC).", "Together these used 12 vCPU-hours."]}}